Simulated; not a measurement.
{"formula": "RbCrSnCl6", "space_group": "P312", "property": "Mössbauer parameters", "of": {"nucleus": "119Sn"}, "method": {"name": "r²SCAN+rVV10", "program": "dft", "known_error": "In our tests its isomer shifts missed 27 measured ones by 0.12 mm/s on average, and its splittings were typically a quarter off, and too large for tin(II)."}, "notes": ["The parameters are for atoms at rest. Velocities are for the γ ray of 23.87 keV. They are calculated without the U, on the structure and in the magnetic order that r²SCAN+U+rVV10 gave. The splitting has the sign of eQVzz, for the excited level's tabulated quadrupole moment Q of −132 mb (Stone, IAEA, INDC(NDS)-0833, 2021).", "The hyperfine field rests on the calculated magnetic order, leaves out its orbital and dipolar parts, and isn't given as a value. At Sb in Pd₂MnSb it was 15% too large (Phys. Rev. C 13, OSTI 7362589).", "The isomer shift is against CaSnO₃ or SnO₂, from the density at the nucleus by a straight line that is fitted to the measured shifts of 27 sites. How well it ranks similar crystals hasn't been tested.", "Spin–orbit coupling is left out, which can move the gradients at and beside Sn. In our tests it moved some heavy elements' by next to nothing, and Bi's in Bi₂Se₃ by over half.", "The gradients are those of the magnetic state, whose order, uneven filling of the orbitals or slight distortion can give a site a gradient or an asymmetry that the structure's symmetry forbids.", "The remaining notes are on the crystal's structure and ground state.", "In our tests on five chlorides and bromides, the gap in r²SCAN with a U was up to 1.5 eV too narrow.", "r²SCAN+U+rVV10 can choose the wrong magnetic order, or give one to a crystal that really has none."], "structure": {"cell": {"a": 6.868, "c": 6.767}, "sites": [["Rb", "1a", 0, 0, 0], ["Cr", "1d", "1/3", "2/3", 0.5], ["Sn", "1f", "2/3", "1/3", 0.5], ["Cl", "6l", 0.0506, 0.3922, 0.2944]], "relaxed_in": "r²SCAN+U+rVV10 (U = 1 eV on Cr)", "starting_structure": "a calculated one from the Alexandria database"}, "values": {"sites": {"Sn": {"isomer_shift_mm_per_s": 4.36, "quadrupole_splitting_mm_per_s": -0.31, "Vzz_1e21_V_per_m2": 3.79, "asymmetry": 0.02, "Vzz_axis": "along c", "contact_hyperfine_field_T": null}}}, "ground_state": {"method": "r²SCAN+U+rVV10", "program": "dft", "energy_above_hull_meV_per_atom": 72, "magnetic_order": "antiferromagnetic"}, "notes_on_the_results": {"notes": ["At Sn the calculation gives a contact hyperfine field of size 6.4 T.", "By Löwdin's projections, Sn's valence shell holds 1.96 s and 1.29 p electrons, of which the p orbital along the axis of Vzz holds 0.39 electrons, and the two across it 0.45 each on average. These counts move charge from anions to cations, so they compare only between sites with like neighbours, and to about 0.03 electron. In our tests an imbalance of under 0.2 electron followed the gradient poorly. In a few test crystals an s electron was worth about +3.6 mm/s of shift, and a p electron −0.4."]}, "run_times": {"this_property": ["r²SCAN+rVV10 single point, 2 runs (18 atoms, spin-polarised): 15 s (24 k-points) and 18 s (80 k-points) on 16 vCPUs (Intel Xeon).", "r²SCAN+rVV10 single point with electric field gradients (18 atoms, 80 k-points, spin-polarised): 38 s on 16 vCPUs (AMD EPYC).", "r²SCAN+rVV10 single point (18 atoms, 80 k-points, spin-polarised): 65 s on 16 vCPUs (Intel Xeon).", "Together these used 36 vCPU-minutes."]}}